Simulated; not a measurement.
{"material": "amorphous Sr₀.₆Ca₀.₄O₁ on GaN", "family": "amorphous insulators on GaN and silicon carbide", "design": {"channel": "GaN", "host": "Sr", "guest": "Ca", "share": 0.4, "nitrogen": 0}, "what": "one periodic stack of partly crystallised Sr₀.₆Ca₀.₄O₁ and GaN(0001), with two interfaces", "formula": "Ca22Ga120Sr33H18N120O64", "method": "Quenched from the melt with the learned potential PET-MAD, and partly relaxed in r²SCAN with the channel's inner planes held. The barriers use this stack's line-up, HSE06 edges for the channel, and dielectric-dependent PBE0 edges for the vibrating glass. The channel is two mirrored halves, whose backs are capped with hydrogen and face each other across a gap.", "check_against_measurements": {"summary": "Barriers for holes were compared with 18 photoemission values from three groups, mostly of simple oxides on GaN. A change of insulator within one group's values was 0.63 eV off, against 1.03 eV for predicting no change, but among the metal oxides alone it was hardly better than predicting no change. Barriers for electrons failed the same check (1.6 eV off, no better than no change), and oxynitrides, the interface's own dipole and the other properties are unchecked.", "properties": {"barrier for holes": {"bar": "missed, with an error in a change of 0.63 eV, where 0.5 was allowed and predicting no change gives 1.03", "least_change_taken_as_resolved": "0.65 eV"}}, "failed": {"barrier for electrons": "an error in a change of 1.63 eV, against a bar of 0.50 and 1.60 for predicting no change"}}, "known_limit": "Against 12 measured cases on GaN and SiC, ten of this method's conduction edges were within about 0.8 eV, as often high as low. MgO's was about 3 eV too low, and that of an oxide of Al and Ti 1.5 eV too high. So a change in the barrier for electrons between insulators was no better than predicting none.", "caveats": ["By our own rule, a cell is partly crystallised if its cations' strongest Bragg peak is over half a perfect crystal's. Glassy ones have 0.15 to 0.4 of it, and some lie between.", "The hybrid's gaps of these glasses can miss those of real films by about 2 eV either way. Silica's is 9.9 eV against a measured 8.9 (Afanas'ev and Stesmans, 2000), and MgO's barriers on GaN are 2.3 eV for holes and 0.1 for electrons, against a measured 1.2 and 2.8 (Supardan and colleagues, 2019)."], "quench_ps": 13.8, "partly_crystallised": true, "strongest_bragg_peak_of_the_cations": 0.697, "barriers_ev": {"electrons": 1.404, "holes": -0.293}, "r2scan_gap_at_one_k_point_ev": 1.155, "largest_force_left_ev_angstrom": 0.1, "structure_from_learned_potential": {"lattice_angstrom": [[9.567, 5.524, 0.0], [-9.567, 5.524, 0.0], [0.0, 0.0, 51.989]], "sites_fractional": [["Ga", 0.0152, 0.5102, 0.5418], ["Ga", 0.1665, 0.8343, 0.5315], ["Ga", 0.012, 0.9969, 0.5423], ["Ga", 0.1521, 0.317, 0.5406], ["Ga", 0.3479, 0.6644, 0.5426], ["Ga", 0.3439, 0.1806, 0.542], ["Ga", 0.5022, 0.4991, 0.5331], ["Ga", 0.6806, 0.8477, 0.5416], ["Ga", 0.4875, 0.9853, 0.5409], ["Ga", 0.6846, 0.3244, 0.5392], ["Ga", 0.8238, 0.6558, 0.5415], ["Ga", 0.8289, 0.1808, 0.5383], ["N", 0.1828, 0.6729, 0.5275], ["N", 0.3327, 0.0068, 0.5276], ["N", 0.1723, 0.1643, 0.5277], ["N", 0.3273, 0.4886, 0.5279], ["N", 0.5063, 0.8303, 0.528], ["N", 0.5175, 0.3378, 0.5273], ["N", 0.6676, 0.6728, 0.5276], ["N", 0.8487, 0.0141, 0.5289], ["N", 0.6519, 0.1494, 0.5253], ["N", 0.842, 0.4999, 0.5282], ["N", 0.9914, 0.8224, 0.5269], ["N", 0.0012, 0.3405, 0.5269], ["Ga", 0.1685, 0.6646, 0.4894], ["Ga", 0.3363, 0.0037, 0.4893], ["Ga", 0.1672, 0.1661, 0.4903], ["Ga", 0.3303, 0.4986, 0.4896], ["Ga", 0.501, 0.8329, 0.4905], ["Ga", 0.502, 0.3318, 0.4892], ["Ga", 0.6686, 0.6698, 0.4894], ["Ga", 0.8359, 0.0023, 0.4907], ["Ga", 0.6647, 0.1642, 0.4887], ["Ga", 0.8349, 0.5004, 0.4903], ["Ga", 0.9966, 0.8324, 0.4891], ["Ga", 0.0003, 0.3344, 0.4896], ["N", 0.0, 0.5, 0.4774], ["N", 0.1667, 0.8333, 0.4774], ["N", 0.0, 0.0, 0.4774], ["N", 0.1667, 0.3333, 0.4774], ["N", 0.3333, 0.6667, 0.4774], ["N", 0.3333, 0.1667, 0.4774], ["N", 0.5, 0.5, 0.4774], ["N", 0.6667, 0.8333, 0.4774], ["N", 0.5, 0.0, 0.4774], ["N", 0.6667, 0.3333, 0.4774], ["N", 0.8333, 0.6667, 0.4774], ["N", 0.8333, 0.1667, 0.4774], ["Ga", 0.0, 0.5, 0.4398], ["Ga", 0.1667, 0.8333, 0.4398], ["Ga", 0.0, 0.0, 0.4398], ["Ga", 0.1667, 0.3333, 0.4398], ["Ga", 0.3333, 0.6667, 0.4398], ["Ga", 0.3333, 0.1667, 0.4398], ["Ga", 0.5, 0.5, 0.4398], ["Ga", 0.6667, 0.8333, 0.4398], ["Ga", 0.5, 0.0, 0.4398], ["Ga", 0.6667, 0.3333, 0.4398], ["Ga", 0.8333, 0.6667, 0.4398], ["Ga", 0.8333, 0.1667, 0.4398], ["N", 0.1667, 0.6667, 0.4275], ["N", 0.3333, 1.0, 0.4275], ["N", 0.1667, 0.1667, 0.4275], ["N", 0.3333, 0.5, 0.4275], ["N", 0.5, 0.8333, 0.4275], ["N", 0.5, 0.3333, 0.4275], ["N", 0.6667, 0.6667, 0.4275], ["N", 0.8333, 1.0, 0.4275], ["N", 0.6667, 0.1667, 0.4275], ["N", 0.8333, 0.5, 0.4275], ["N", 0.0, 0.8333, 0.4275], ["N", 1.0, 0.3333, 0.4275], ["Ga", 0.1667, 0.6667, 0.3898], ["Ga", 0.3333, 1.0, 0.3898], ["Ga", 0.1667, 0.1667, 0.3898], ["Ga", 0.3333, 0.5, 0.3898], ["Ga", 0.5, 0.8333, 0.3898], ["Ga", 0.5, 0.3333, 0.3898], ["Ga", 0.6667, 0.6667, 0.3898], ["Ga", 0.8333, 1.0, 0.3898], ["Ga", 0.6667, 0.1667, 0.3898], ["Ga", 0.8333, 0.5, 0.3898], ["Ga", 0.0, 0.8333, 0.3898], ["Ga", 1.0, 0.3333, 0.3898], ["N", 0.0, 0.5, 0.3775], ["N", 0.1667, 0.8333, 0.3775], ["N", 0.0, 0.0, 0.3775], ["N", 0.1667, 0.3333, 0.3775], ["N", 0.3333, 0.6667, 0.3775], ["N", 0.3333, 0.1667, 0.3775], ["N", 0.5, 0.5, 0.3775], ["N", 0.6667, 0.8333, 0.3775], ["N", 0.5, 0.0, 0.3775], ["N", 0.6667, 0.3333, 0.3775], ["N", 0.8333, 0.6667, 0.3775], ["N", 0.8333, 0.1667, 0.3775], ["Ga", 0.0, 0.5, 0.3399], ["Ga", 0.1667, 0.8333, 0.3399], ["Ga", 0.0, 0.0, 0.3399], ["Ga", 0.1667, 0.3333, 0.3399], ["Ga", 0.3333, 0.6667, 0.3399], ["Ga", 0.3333, 0.1667, 0.3399], ["Ga", 0.5, 0.5, 0.3399], ["Ga", 0.6667, 0.8333, 0.3399], ["Ga", 0.5, 0.0, 0.3399], ["Ga", 0.6667, 0.3333, 0.3399], ["Ga", 0.8333, 0.6667, 0.3399], ["Ga", 0.8333, 0.1667, 0.3399], ["N", 0.1667, 0.6667, 0.3275], ["N", 0.3333, 1.0, 0.3275], ["N", 0.1667, 0.1667, 0.3275], ["N", 0.3333, 0.5, 0.3275], ["N", 0.5, 0.8333, 0.3275], ["N", 0.5, 0.3333, 0.3275], ["N", 0.6667, 0.6667, 0.3275], ["N", 0.8333, 1.0, 0.3275], ["N", 0.6667, 0.1667, 0.3275], ["N", 0.8333, 0.5, 0.3275], ["N", 0.0, 0.8333, 0.3275], ["N", 1.0, 0.3333, 0.3275], ["H", 0.3333, 1.0, 0.3079], ["H", 0.1667, 0.1667, 0.3079], ["H", 0.3333, 0.5, 0.3079], ["H", 0.5, 0.8333, 0.3079], ["H", 0.6667, 0.6667, 0.3079], ["H", 0.6667, 0.1667, 0.3079], ["H", 0.8333, 0.5, 0.3079], ["H", 0.0, 0.8333, 0.3079], ["H", 1.0, 0.3333, 0.3079], ["Ga", 0.0002, 0.4951, 0.9961], ["Ga", 0.162, 0.8335, 0.009], ["Ga", 0.9988, 0.0053, 0.9977], ["Ga", 0.1808, 0.3366, 0.9979], ["Ga", 0.3424, 0.6734, 0.9961], ["Ga", 0.3304, 0.1666, 0.0079], ["Ga", 0.5037, 0.5018, 0.0079], ["Ga", 0.6713, 0.8249, 0.998], ["Ga", 0.4922, 0.9992, 0.9976], ["Ga", 0.6674, 0.3358, 0.999], ["Ga", 0.845, 0.6696, 0.9987], ["Ga", 0.8192, 0.1561, 0.998], ["N", 0.1688, 0.6669, 0.0105], ["N", 0.3315, 0.0004, 0.0143], ["N", 0.165, 0.1673, 0.0132], ["N", 0.3377, 0.5073, 0.0124], ["N", 0.5055, 0.8373, 0.0106], ["N", 0.4987, 0.3318, 0.0139], ["N", 0.6755, 0.6632, 0.0132], ["N", 0.8304, 0.9961, 0.0118], ["N", 0.658, 0.1656, 0.0118], ["N", 0.8384, 0.4991, 0.0116], ["N", 0.9995, 0.8411, 0.0137], ["N", 0.0025, 0.3285, 0.0093], ["Ga", 0.1666, 0.6626, 0.0498], ["Ga", 0.3358, 0.0002, 0.0521], ["Ga", 0.1632, 0.1664, 0.0507], ["Ga", 0.3312, 0.5008, 0.0504], ["Ga", 0.5014, 0.834, 0.0485], ["Ga", 0.5023, 0.3335, 0.052], ["Ga", 0.6704, 0.6695, 0.0508], ["Ga", 0.8325, 0.9999, 0.0491], ["Ga", 0.666, 0.1663, 0.0492], ["Ga", 0.8348, 0.5001, 0.049], ["Ga", 0.997, 0.8347, 0.051], ["Ga", 0.9992, 0.3319, 0.048], ["N", 0.0, 0.5, 0.0623], ["N", 0.1667, 0.8333, 0.0623], ["N", 0.0, 0.0, 0.0623], ["N", 0.1667, 0.3333, 0.0623], ["N", 0.3333, 0.6667, 0.0623], ["N", 0.3333, 0.1667, 0.0623], ["N", 0.5, 0.5, 0.0623], ["N", 0.6667, 0.8333, 0.0623], ["N", 0.5, 0.0, 0.0623], ["N", 0.6667, 0.3333, 0.0623], ["N", 0.8333, 0.6667, 0.0623], ["N", 0.8333, 0.1667, 0.0623], ["Ga", 0.0, 0.5, 0.0999], ["Ga", 0.1667, 0.8333, 0.0999], ["Ga", 0.0, 0.0, 0.0999], ["Ga", 0.1667, 0.3333, 0.0999], ["Ga", 0.3333, 0.6667, 0.0999], ["Ga", 0.3333, 0.1667, 0.0999], ["Ga", 0.5, 0.5, 0.0999], ["Ga", 0.6667, 0.8333, 0.0999], ["Ga", 0.5, 0.0, 0.0999], ["Ga", 0.6667, 0.3333, 0.0999], ["Ga", 0.8333, 0.6667, 0.0999], ["Ga", 0.8333, 0.1667, 0.0999], ["N", 0.1667, 0.6667, 0.1122], ["N", 0.3333, 1.0, 0.1122], ["N", 0.1667, 0.1667, 0.1122], ["N", 0.3333, 0.5, 0.1122], ["N", 0.5, 0.8333, 0.1122], ["N", 0.5, 0.3333, 0.1122], ["N", 0.6667, 0.6667, 0.1122], ["N", 0.8333, 1.0, 0.1122], ["N", 0.6667, 0.1667, 0.1122], ["N", 0.8333, 0.5, 0.1122], ["N", 0.0, 0.8333, 0.1122], ["N", 1.0, 0.3333, 0.1122], ["Ga", 0.1667, 0.6667, 0.1499], ["Ga", 0.3333, 1.0, 0.1499], ["Ga", 0.1667, 0.1667, 0.1499], ["Ga", 0.3333, 0.5, 0.1499], ["Ga", 0.5, 0.8333, 0.1499], ["Ga", 0.5, 0.3333, 0.1499], ["Ga", 0.6667, 0.6667, 0.1499], ["Ga", 0.8333, 1.0, 0.1499], ["Ga", 0.6667, 0.1667, 0.1499], ["Ga", 0.8333, 0.5, 0.1499], ["Ga", 0.0, 0.8333, 0.1499], ["Ga", 1.0, 0.3333, 0.1499], ["N", 0.0, 0.5, 0.1622], ["N", 0.1667, 0.8333, 0.1622], ["N", 0.0, 0.0, 0.1622], ["N", 0.1667, 0.3333, 0.1622], ["N", 0.3333, 0.6667, 0.1622], ["N", 0.3333, 0.1667, 0.1622], ["N", 0.5, 0.5, 0.1622], ["N", 0.6667, 0.8333, 0.1622], ["N", 0.5, 0.0, 0.1622], ["N", 0.6667, 0.3333, 0.1622], ["N", 0.8333, 0.6667, 0.1622], ["N", 0.8333, 0.1667, 0.1622], ["Ga", 0.0, 0.5, 0.1998], ["Ga", 0.1667, 0.8333, 0.1998], ["Ga", 0.0, 0.0, 0.1998], ["Ga", 0.1667, 0.3333, 0.1998], ["Ga", 0.3333, 0.6667, 0.1998], ["Ga", 0.3333, 0.1667, 0.1998], ["Ga", 0.5, 0.5, 0.1998], ["Ga", 0.6667, 0.8333, 0.1998], ["Ga", 0.5, 0.0, 0.1998], ["Ga", 0.6667, 0.3333, 0.1998], ["Ga", 0.8333, 0.6667, 0.1998], ["Ga", 0.8333, 0.1667, 0.1998], ["N", 0.1667, 0.6667, 0.2121], ["N", 0.3333, 1.0, 0.2121], ["N", 0.1667, 0.1667, 0.2121], ["N", 0.3333, 0.5, 0.2121], ["N", 0.5, 0.8333, 0.2121], ["N", 0.5, 0.3333, 0.2121], ["N", 0.6667, 0.6667, 0.2121], ["N", 0.8333, 1.0, 0.2121], ["N", 0.6667, 0.1667, 0.2121], ["N", 0.8333, 0.5, 0.2121], ["N", 0.0, 0.8333, 0.2121], ["N", 1.0, 0.3333, 0.2121], ["H", 0.3333, 1.0, 0.2318], ["H", 0.1667, 0.1667, 0.2318], ["H", 0.3333, 0.5, 0.2318], ["H", 0.5, 0.8333, 0.2318], ["H", 0.6667, 0.6667, 0.2318], ["H", 0.6667, 0.1667, 0.2318], ["H", 0.8333, 0.5, 0.2318], ["H", 0.0, 0.8333, 0.2318], ["H", 1.0, 0.3333, 0.2318], ["O", 0.8496, 0.4629, 0.681], ["O", 0.3892, 0.635, 0.576], ["Sr", 0.5325, 0.134, 0.7671], ["Ca", 0.0116, 0.0219, 0.8711], ["O", 0.974, 0.0469, 0.7947], ["Sr", 0.9025, 0.4859, 0.7682], ["O", 0.3509, 0.6804, 0.9615], ["O", 0.4215, 0.9803, 0.9647], ["Ca", 0.7575, 0.9299, 0.8235], ["O", 0.5367, 0.8221, 0.6835], ["Sr", 0.9744, 0.6894, 0.8812], ["O", 0.4266, 0.9258, 0.7414], ["Ca", 0.7897, 0.2603, 0.8309], ["O", 0.0099, 0.0302, 0.9634], ["Ca", 0.8536, 0.1201, 0.5947], ["Sr", 0.3137, 0.7106, 0.7135], ["Ca", 0.1948, 0.4724, 0.5948], ["O", 0.4227, 0.2973, 0.9138], ["Sr", 0.5984, 0.9158, 0.9439], ["O", 0.1953, 0.1423, 0.6898], ["Sr", 0.3107, 0.0407, 0.6635], ["O", 0.2143, 0.1737, 0.8541], ["O", 0.6074, 0.0683, 0.9059], ["O", 0.0669, 0.561, 0.5757], ["O", 0.0593, 0.9603, 0.5744], ["O", 0.6698, 0.7709, 0.9647], ["O", 0.7701, 0.6149, 0.5752], ["Ca", 0.0888, 0.5563, 0.8266], ["O", 0.1817, 0.4978, 0.6804], ["O", 0.6615, 0.7182, 0.7949], ["O", 0.0512, 0.1919, 0.9063], ["O", 0.4103, 0.5912, 0.7476], ["Sr", 0.9803, 0.0422, 0.7167], ["Sr", 0.0941, 0.2525, 0.8246], ["Sr", 0.7184, 0.2351, 0.6576], ["Ca", 0.785, 0.6272, 0.8261], ["Ca", 0.8738, 0.8396, 0.9378], ["Sr", 0.3199, 0.3654, 0.7148], ["O", 0.0079, 0.4957, 0.9605], ["O", 0.2853, 0.3924, 0.6242], ["Ca", 0.537, 0.8367, 0.5987], ["O", 0.7724, 0.5758, 0.9064], ["Sr", 0.1875, 0.8128, 0.7733], ["O", 0.3879, 0.2495, 0.5749], ["O", 0.6512, 0.0295, 0.796], ["Sr", 0.976, 0.3743, 0.7114], ["Ca", 0.388, 0.2321, 0.8264], ["Ca", 0.8224, 0.1134, 0.8925], ["Sr", 0.1947, 0.1234, 0.9304], ["Ca", 0.0662, 0.6366, 0.6674], ["Sr", 0.1036, 0.2482, 0.6587], ["Sr", 0.5184, 0.4911, 0.7701], ["Sr", 0.4508, 0.5353, 0.9427], ["O", 0.1069, 0.5774, 0.7443], ["Ca", 0.5265, 0.8475, 0.8868], ["Ca", 0.822, 0.5109, 0.944], ["O", 0.2033, 0.8303, 0.6895], ["O", 0.6395, 0.3632, 0.9659], ["Ca", 0.8861, 0.8478, 0.7729], ["Sr", 0.5174, 0.1508, 0.6005], ["O", 0.915, 0.7032, 0.9662], ["Ca", 0.1854, 0.1569, 0.6011], ["Sr", 0.7336, 0.9391, 0.6542], ["Sr", 0.0083, 0.2722, 0.947], ["Sr", 0.8604, 0.8206, 0.6042], ["Sr", 0.451, 0.9535, 0.8237], ["Ca", 0.6258, 0.0072, 0.7103], ["O", 0.7742, 0.2684, 0.5679], ["O", 0.6314, 0.7056, 0.629], ["O", 0.7575, 0.9408, 0.7426], ["Sr", 0.8529, 0.4866, 0.5986], ["O", 0.4283, 0.2655, 0.7434], ["O", 0.288, 0.0351, 0.6191], ["O", 0.2847, 0.6999, 0.8015], ["O", 0.874, 0.4937, 0.8481], ["Sr", 0.1735, 0.8316, 0.5953], ["O", 0.5553, 0.8318, 0.8469], ["Ca", 0.2793, 0.0079, 0.7194], ["O", 0.8738, 0.1207, 0.8508], ["O", 0.7546, 0.2825, 0.7424], ["Sr", 0.7273, 0.5612, 0.6571], ["O", 0.7756, 0.1333, 0.9639], ["O", 0.9637, 0.0696, 0.6249], ["O", 0.6657, 0.0555, 0.6217], ["O", 0.3198, 0.3636, 0.7966], ["O", 0.0882, 0.2696, 0.5742], ["O", 0.7503, 0.894, 0.905], ["O", 0.9323, 0.6833, 0.7908], ["O", 0.3294, 0.0561, 0.7953], ["Sr", 0.6223, 0.346, 0.7105], ["Sr", 0.4319, 0.5941, 0.6623], ["Ca", 0.5573, 0.8205, 0.7662], ["Sr", 0.2916, 0.3864, 0.8818], ["O", 0.0947, 0.2678, 0.7415], ["O", 0.9738, 0.3698, 0.7994], ["O", 0.2039, 0.4765, 0.8482], ["O", 0.4557, 0.6333, 0.9026], ["O", 0.7238, 0.8977, 0.5757], ["Sr", 0.617, 0.3583, 0.876], ["Ca", 0.6686, 0.6827, 0.8826], ["Ca", 0.2037, 0.1463, 0.7724], ["O", 0.8593, 0.1422, 0.6844], ["Sr", 0.528, 0.1783, 0.9355], ["O", 0.5321, 0.4792, 0.6862], ["O", 0.5337, 0.1342, 0.688], ["O", 0.8724, 0.7967, 0.8562], ["O", 0.5687, 0.2011, 0.839], ["Ca", 0.2068, 0.4845, 0.7693], ["O", 0.4314, 0.9374, 0.5746], ["O", 0.0911, 0.8665, 0.9171], ["Sr", 0.8683, 0.1544, 0.769], ["O", 0.9821, 0.6849, 0.6283], ["Sr", 0.4285, 0.6039, 0.8265], ["Sr", 0.5138, 0.4792, 0.6016], ["Sr", 0.1795, 0.7558, 0.9488], ["O", 0.098, 0.9517, 0.7465], ["O", 0.5567, 0.4991, 0.8508], ["O", 0.6452, 0.3755, 0.6251], ["O", 0.2354, 0.339, 0.9646]]}, "structure_after_r2scan": {"lattice_angstrom": [[9.567, 5.524, 0.0], [-9.567, 5.524, 0.0], [0.0, 0.0, 51.989]], "sites_fractional": [["Ga", 0.0089, 0.5105, 0.542], ["Ga", 0.1658, 0.8349, 0.5326], ["Ga", 0.0071, 0.9971, 0.5425], ["Ga", 0.1496, 0.3182, 0.5407], ["Ga", 0.3433, 0.664, 0.5425], ["Ga", 0.3389, 0.1814, 0.542], ["Ga", 0.501, 0.4993, 0.5342], ["Ga", 0.6759, 0.8483, 0.5417], ["Ga", 0.4847, 0.9867, 0.5411], ["Ga", 0.6815, 0.3243, 0.5394], ["Ga", 0.821, 0.6578, 0.5416], ["Ga", 0.8277, 0.1811, 0.5385], ["N", 0.1789, 0.6721, 0.5275], ["N", 0.3302, 0.0081, 0.5275], ["N", 0.1678, 0.1643, 0.5276], ["N", 0.3261, 0.489, 0.5281], ["N", 0.5021, 0.8307, 0.528], ["N", 0.5146, 0.3372, 0.5275], ["N", 0.6647, 0.6739, 0.5275], ["N", 0.845, 0.0136, 0.5288], ["N", 0.6508, 0.1499, 0.5254], ["N", 0.8375, 0.5007, 0.5281], ["N", 0.9909, 0.8235, 0.5272], ["N", 0.9983, 0.3418, 0.5268], ["Ga", 0.1682, 0.665, 0.4897], ["Ga", 0.3357, 0.0036, 0.4896], ["Ga", 0.1666, 0.1661, 0.4905], ["Ga", 0.3303, 0.4984, 0.49], ["Ga", 0.5006, 0.8331, 0.4906], ["Ga", 0.502, 0.3321, 0.4896], ["Ga", 0.668, 0.6697, 0.4897], ["Ga", 0.8356, 0.0024, 0.4909], ["Ga", 0.6644, 0.164, 0.489], ["Ga", 0.8345, 0.5005, 0.4905], ["Ga", 0.9966, 0.8324, 0.4895], ["Ga", 0.9999, 0.3347, 0.4898], ["N", 0.0, 0.5, 0.4774], ["N", 0.1667, 0.8333, 0.4774], ["N", 0.0, 0.0, 0.4774], ["N", 0.1667, 0.3333, 0.4774], ["N", 0.3333, 0.6667, 0.4774], ["N", 0.3333, 0.1667, 0.4774], ["N", 0.5, 0.5, 0.4774], ["N", 0.6667, 0.8333, 0.4774], ["N", 0.5, 0.0, 0.4774], ["N", 0.6667, 0.3333, 0.4774], ["N", 0.8333, 0.6667, 0.4774], ["N", 0.8333, 0.1667, 0.4774], ["Ga", 0.0, 0.5, 0.4398], ["Ga", 0.1667, 0.8333, 0.4398], ["Ga", 0.0, 0.0, 0.4398], ["Ga", 0.1667, 0.3333, 0.4398], ["Ga", 0.3333, 0.6667, 0.4398], ["Ga", 0.3333, 0.1667, 0.4398], ["Ga", 0.5, 0.5, 0.4398], ["Ga", 0.6667, 0.8333, 0.4398], ["Ga", 0.5, 0.0, 0.4398], ["Ga", 0.6667, 0.3333, 0.4398], ["Ga", 0.8333, 0.6667, 0.4398], ["Ga", 0.8333, 0.1667, 0.4398], ["N", 0.1667, 0.6667, 0.4275], ["N", 0.3333, 1.0, 0.4275], ["N", 0.1667, 0.1667, 0.4275], ["N", 0.3333, 0.5, 0.4275], ["N", 0.5, 0.8333, 0.4275], ["N", 0.5, 0.3333, 0.4275], ["N", 0.6667, 0.6667, 0.4275], ["N", 0.8333, 1.0, 0.4275], ["N", 0.6667, 0.1667, 0.4275], ["N", 0.8333, 0.5, 0.4275], ["N", 0.0, 0.8333, 0.4275], ["N", 1.0, 0.3333, 0.4275], ["Ga", 0.1667, 0.6667, 0.3898], ["Ga", 0.3333, 1.0, 0.3898], ["Ga", 0.1667, 0.1667, 0.3898], ["Ga", 0.3333, 0.5, 0.3898], ["Ga", 0.5, 0.8333, 0.3898], ["Ga", 0.5, 0.3333, 0.3898], ["Ga", 0.6667, 0.6667, 0.3898], ["Ga", 0.8333, 1.0, 0.3898], ["Ga", 0.6667, 0.1667, 0.3898], ["Ga", 0.8333, 0.5, 0.3898], ["Ga", 0.0, 0.8333, 0.3898], ["Ga", 1.0, 0.3333, 0.3898], ["N", 0.0, 0.5, 0.3775], ["N", 0.1667, 0.8333, 0.3775], ["N", 0.0, 0.0, 0.3775], ["N", 0.1667, 0.3333, 0.3775], ["N", 0.3333, 0.6667, 0.3775], ["N", 0.3333, 0.1667, 0.3775], ["N", 0.5, 0.5, 0.3775], ["N", 0.6667, 0.8333, 0.3775], ["N", 0.5, 0.0, 0.3775], ["N", 0.6667, 0.3333, 0.3775], ["N", 0.8333, 0.6667, 0.3775], ["N", 0.8333, 0.1667, 0.3775], ["Ga", 0.0, 0.5, 0.3399], ["Ga", 0.1667, 0.8333, 0.3399], ["Ga", 0.0, 0.0, 0.3399], ["Ga", 0.1667, 0.3333, 0.3399], ["Ga", 0.3333, 0.6667, 0.3399], ["Ga", 0.3333, 0.1667, 0.3399], ["Ga", 0.5, 0.5, 0.3399], ["Ga", 0.6667, 0.8333, 0.3399], ["Ga", 0.5, 0.0, 0.3399], ["Ga", 0.6667, 0.3333, 0.3399], ["Ga", 0.8333, 0.6667, 0.3399], ["Ga", 0.8333, 0.1667, 0.3399], ["N", 0.1667, 0.6667, 0.3275], ["N", 0.3333, 1.0, 0.3275], ["N", 0.1667, 0.1667, 0.3275], ["N", 0.3333, 0.5, 0.3275], ["N", 0.5, 0.8333, 0.3275], ["N", 0.5, 0.3333, 0.3275], ["N", 0.6667, 0.6667, 0.3275], ["N", 0.8333, 1.0, 0.3275], ["N", 0.6667, 0.1667, 0.3275], ["N", 0.8333, 0.5, 0.3275], ["N", 0.0, 0.8333, 0.3275], ["N", 1.0, 0.3333, 0.3275], ["H", 0.3333, 1.0, 0.3079], ["H", 0.1667, 0.1667, 0.3079], ["H", 0.3333, 0.5, 0.3079], ["H", 0.5, 0.8333, 0.3079], ["H", 0.6667, 0.6667, 0.3079], ["H", 0.6667, 0.1667, 0.3079], ["H", 0.8333, 0.5, 0.3079], ["H", 0.0, 0.8333, 0.3079], ["H", 1.0, 0.3333, 0.3079], ["Ga", 0.9957, 0.4946, 0.9959], ["Ga", 0.1625, 0.8344, 0.0083], ["Ga", 0.9969, 0.0039, 0.9968], ["Ga", 0.1767, 0.3361, 0.9975], ["Ga", 0.3385, 0.6726, 0.9959], ["Ga", 0.3286, 0.1665, 0.0068], ["Ga", 0.5026, 0.5027, 0.0066], ["Ga", 0.6677, 0.8245, 0.998], ["Ga", 0.4891, 0.9995, 0.998], ["Ga", 0.6651, 0.3349, 0.9986], ["Ga", 0.8419, 0.6695, 0.9987], ["Ga", 0.8159, 0.1537, 0.998], ["N", 0.1653, 0.6656, 0.0107], ["N", 0.33, 0.0015, 0.0148], ["N", 0.1631, 0.1669, 0.0128], ["N", 0.336, 0.5065, 0.0122], ["N", 0.5024, 0.8369, 0.0107], ["N", 0.497, 0.3323, 0.0135], ["N", 0.6734, 0.6636, 0.0133], ["N", 0.829, 0.995, 0.0117], ["N", 0.6564, 0.1656, 0.0119], ["N", 0.8349, 0.4986, 0.0117], ["N", 0.9991, 0.8406, 0.0133], ["N", 0.9989, 0.3281, 0.0093], ["Ga", 0.1662, 0.6627, 0.0495], ["Ga", 0.3354, 0.0005, 0.052], ["Ga", 0.1631, 0.1663, 0.0502], ["Ga", 0.3314, 0.5008, 0.0499], ["Ga", 0.501, 0.834, 0.0484], ["Ga", 0.5019, 0.3336, 0.0513], ["Ga", 0.6698, 0.6689, 0.0505], ["Ga", 0.8324, 0.9996, 0.0488], ["Ga", 0.6657, 0.1664, 0.0491], ["Ga", 0.8343, 0.4999, 0.0489], ["Ga", 0.9971, 0.8348, 0.0505], ["Ga", 0.9988, 0.3319, 0.0478], ["N", 0.0, 0.5, 0.0623], ["N", 0.1667, 0.8333, 0.0623], ["N", 0.0, 0.0, 0.0623], ["N", 0.1667, 0.3333, 0.0623], ["N", 0.3333, 0.6667, 0.0623], ["N", 0.3333, 0.1667, 0.0623], ["N", 0.5, 0.5, 0.0623], ["N", 0.6667, 0.8333, 0.0623], ["N", 0.5, 0.0, 0.0623], ["N", 0.6667, 0.3333, 0.0623], ["N", 0.8333, 0.6667, 0.0623], ["N", 0.8333, 0.1667, 0.0623], ["Ga", 0.0, 0.5, 0.0999], ["Ga", 0.1667, 0.8333, 0.0999], ["Ga", 0.0, 0.0, 0.0999], ["Ga", 0.1667, 0.3333, 0.0999], ["Ga", 0.3333, 0.6667, 0.0999], ["Ga", 0.3333, 0.1667, 0.0999], ["Ga", 0.5, 0.5, 0.0999], ["Ga", 0.6667, 0.8333, 0.0999], ["Ga", 0.5, 0.0, 0.0999], ["Ga", 0.6667, 0.3333, 0.0999], ["Ga", 0.8333, 0.6667, 0.0999], ["Ga", 0.8333, 0.1667, 0.0999], ["N", 0.1667, 0.6667, 0.1122], ["N", 0.3333, 1.0, 0.1122], ["N", 0.1667, 0.1667, 0.1122], ["N", 0.3333, 0.5, 0.1122], ["N", 0.5, 0.8333, 0.1122], ["N", 0.5, 0.3333, 0.1122], ["N", 0.6667, 0.6667, 0.1122], ["N", 0.8333, 1.0, 0.1122], ["N", 0.6667, 0.1667, 0.1122], ["N", 0.8333, 0.5, 0.1122], ["N", 0.0, 0.8333, 0.1122], ["N", 1.0, 0.3333, 0.1122], ["Ga", 0.1667, 0.6667, 0.1499], ["Ga", 0.3333, 1.0, 0.1499], ["Ga", 0.1667, 0.1667, 0.1499], ["Ga", 0.3333, 0.5, 0.1499], ["Ga", 0.5, 0.8333, 0.1499], ["Ga", 0.5, 0.3333, 0.1499], ["Ga", 0.6667, 0.6667, 0.1499], ["Ga", 0.8333, 1.0, 0.1499], ["Ga", 0.6667, 0.1667, 0.1499], ["Ga", 0.8333, 0.5, 0.1499], ["Ga", 0.0, 0.8333, 0.1499], ["Ga", 1.0, 0.3333, 0.1499], ["N", 0.0, 0.5, 0.1622], ["N", 0.1667, 0.8333, 0.1622], ["N", 0.0, 0.0, 0.1622], ["N", 0.1667, 0.3333, 0.1622], ["N", 0.3333, 0.6667, 0.1622], ["N", 0.3333, 0.1667, 0.1622], ["N", 0.5, 0.5, 0.1622], ["N", 0.6667, 0.8333, 0.1622], ["N", 0.5, 0.0, 0.1622], ["N", 0.6667, 0.3333, 0.1622], ["N", 0.8333, 0.6667, 0.1622], ["N", 0.8333, 0.1667, 0.1622], ["Ga", 0.0, 0.5, 0.1998], ["Ga", 0.1667, 0.8333, 0.1998], ["Ga", 0.0, 0.0, 0.1998], ["Ga", 0.1667, 0.3333, 0.1998], ["Ga", 0.3333, 0.6667, 0.1998], ["Ga", 0.3333, 0.1667, 0.1998], ["Ga", 0.5, 0.5, 0.1998], ["Ga", 0.6667, 0.8333, 0.1998], ["Ga", 0.5, 0.0, 0.1998], ["Ga", 0.6667, 0.3333, 0.1998], ["Ga", 0.8333, 0.6667, 0.1998], ["Ga", 0.8333, 0.1667, 0.1998], ["N", 0.1667, 0.6667, 0.2121], ["N", 0.3333, 1.0, 0.2121], ["N", 0.1667, 0.1667, 0.2121], ["N", 0.3333, 0.5, 0.2121], ["N", 0.5, 0.8333, 0.2121], ["N", 0.5, 0.3333, 0.2121], ["N", 0.6667, 0.6667, 0.2121], ["N", 0.8333, 1.0, 0.2121], ["N", 0.6667, 0.1667, 0.2121], ["N", 0.8333, 0.5, 0.2121], ["N", 0.0, 0.8333, 0.2121], ["N", 1.0, 0.3333, 0.2121], ["H", 0.3333, 1.0, 0.2318], ["H", 0.1667, 0.1667, 0.2318], ["H", 0.3333, 0.5, 0.2318], ["H", 0.5, 0.8333, 0.2318], ["H", 0.6667, 0.6667, 0.2318], ["H", 0.6667, 0.1667, 0.2318], ["H", 0.8333, 0.5, 0.2318], ["H", 0.0, 0.8333, 0.2318], ["H", 1.0, 0.3333, 0.2318], ["O", 0.8165, 0.4694, 0.681], ["O", 0.3752, 0.6334, 0.5763], ["Sr", 0.4931, 0.146, 0.7673], ["Ca", 0.9753, 0.0392, 0.8677], ["O", 0.933, 0.0607, 0.7957], ["Sr", 0.8613, 0.4986, 0.7682], ["O", 0.3405, 0.6802, 0.9615], ["O", 0.4105, 0.981, 0.9659], ["Ca", 0.7164, 0.9445, 0.8236], ["O", 0.5047, 0.8319, 0.6833], ["Sr", 0.9393, 0.7008, 0.8811], ["O", 0.3868, 0.9373, 0.7415], ["Ca", 0.7527, 0.2771, 0.8326], ["O", 0.0057, 0.0236, 0.9626], ["Ca", 0.8332, 0.1228, 0.5955], ["Sr", 0.2767, 0.72, 0.7147], ["Ca", 0.1765, 0.4739, 0.5947], ["O", 0.3984, 0.3044, 0.9141], ["Sr", 0.5799, 0.9092, 0.9441], ["O", 0.1624, 0.1501, 0.6911], ["Sr", 0.2841, 0.0519, 0.6645], ["O", 0.1807, 0.1961, 0.8536], ["O", 0.57, 0.0599, 0.9074], ["O", 0.0516, 0.5648, 0.5759], ["O", 0.0451, 0.9602, 0.575], ["O", 0.6551, 0.7643, 0.9651], ["O", 0.7614, 0.62, 0.5749], ["Ca", 0.0489, 0.5731, 0.8268], ["O", 0.1509, 0.5069, 0.6809], ["O", 0.6214, 0.7334, 0.7955], ["O", 0.0203, 0.1949, 0.905], ["O", 0.3701, 0.6037, 0.7478], ["Sr", 0.9428, 0.0559, 0.7181], ["Sr", 0.0562, 0.2725, 0.8243], ["Sr", 0.6935, 0.2422, 0.6584], ["Ca", 0.7456, 0.6404, 0.8263], ["Ca", 0.8486, 0.83, 0.9375], ["Sr", 0.2847, 0.3772, 0.7157], ["O", 0.9948, 0.4948, 0.9605], ["O", 0.2601, 0.3925, 0.6246], ["Ca", 0.5228, 0.837, 0.5989], ["O", 0.7429, 0.5977, 0.909], ["Sr", 0.1486, 0.8261, 0.7746], ["O", 0.3743, 0.253, 0.5747], ["O", 0.6087, 0.039, 0.7962], ["Sr", 0.9415, 0.3846, 0.7123], ["Ca", 0.3536, 0.2505, 0.8264], ["Ca", 0.7827, 0.1088, 0.8933], ["Sr", 0.1667, 0.1154, 0.9257], ["Ca", 0.0351, 0.6446, 0.668], ["Sr", 0.0742, 0.2528, 0.6594], ["Sr", 0.48, 0.5062, 0.7707], ["Sr", 0.4373, 0.5287, 0.9404], ["O", 0.067, 0.5889, 0.7446], ["Ca", 0.4694, 0.8459, 0.8878], ["Ca", 0.8085, 0.5128, 0.9429], ["O", 0.1695, 0.84, 0.6896], ["O", 0.6339, 0.3582, 0.9655], ["Ca", 0.8473, 0.861, 0.7738], ["Sr", 0.4973, 0.1509, 0.6012], ["O", 0.9028, 0.7007, 0.9659], ["Ca", 0.1662, 0.1582, 0.6016], ["Sr", 0.7055, 0.9437, 0.6555], ["Sr", 0.9972, 0.2745, 0.9467], ["Sr", 0.8434, 0.8238, 0.6053], ["Sr", 0.4138, 0.9689, 0.8245], ["Ca", 0.5874, 0.0149, 0.7111], ["O", 0.7697, 0.2713, 0.5681], ["O", 0.6064, 0.7114, 0.6288], ["O", 0.7183, 0.956, 0.743], ["Sr", 0.8348, 0.4886, 0.5993], ["O", 0.394, 0.2818, 0.7442], ["O", 0.2694, 0.0382, 0.6195], ["O", 0.2466, 0.7146, 0.8023], ["O", 0.834, 0.5073, 0.849], ["Sr", 0.1537, 0.8311, 0.5969], ["O", 0.5174, 0.8454, 0.8485], ["Ca", 0.2327, 0.0126, 0.7202], ["O", 0.8367, 0.1338, 0.8512], ["O", 0.7191, 0.2921, 0.7424], ["Sr", 0.6926, 0.5622, 0.6574], ["O", 0.7698, 0.1246, 0.9642], ["O", 0.9444, 0.0711, 0.625], ["O", 0.6466, 0.0589, 0.6216], ["O", 0.279, 0.3796, 0.7968], ["O", 0.0798, 0.2722, 0.5738], ["O", 0.7226, 0.8967, 0.9072], ["O", 0.8936, 0.6961, 0.7913], ["O", 0.2921, 0.0708, 0.7958], ["Sr", 0.5861, 0.3533, 0.7111], ["Sr", 0.3993, 0.6034, 0.663], ["Ca", 0.5179, 0.8343, 0.767], ["Sr", 0.2494, 0.3999, 0.8815], ["O", 0.0574, 0.2799, 0.7421], ["O", 0.9339, 0.3855, 0.7999], ["O", 0.1643, 0.4944, 0.8489], ["O", 0.4201, 0.6369, 0.9026], ["O", 0.711, 0.9017, 0.5757], ["Sr", 0.579, 0.3745, 0.8763], ["Ca", 0.6357, 0.7004, 0.8824], ["Ca", 0.1643, 0.1599, 0.7733], ["O", 0.8322, 0.1524, 0.6838], ["Sr", 0.4968, 0.1755, 0.9358], ["O", 0.498, 0.4864, 0.6859], ["O", 0.5066, 0.1458, 0.6876], ["O", 0.8366, 0.8101, 0.8563], ["O", 0.5309, 0.2161, 0.8399], ["Ca", 0.1675, 0.497, 0.7699], ["O", 0.4221, 0.9408, 0.5744], ["O", 0.0822, 0.86, 0.9164], ["Sr", 0.8274, 0.1677, 0.7697], ["O", 0.961, 0.6884, 0.6279], ["Sr", 0.3901, 0.6191, 0.827], ["Sr", 0.4883, 0.4798, 0.6028], ["Sr", 0.1662, 0.7526, 0.9482], ["O", 0.057, 0.9641, 0.7477], ["O", 0.5212, 0.5143, 0.8506], ["O", 0.6229, 0.3802, 0.6248], ["O", 0.2246, 0.339, 0.9641]]}, "definitions": "The barrier for holes is the channel's valence edge less the insulator's, and that for electrons is the insulator's conduction edge less the channel's. By our own rule, the glass's valence edge passes over one filled level for every 20 anions, which in oxides usually puts it 0.2 to 0.7 eV under the highest, and with nitrogen can put it further. Its conduction edge passes over up to as many empty levels that are spread over fewer than ten atoms.", "run_times": ["r²SCAN and HSE06 on the channel's crystal (4 atoms): 11 s on 16 vCPUs (Intel Xeon).", "melt, quench and vibrations of the glass with PET-MAD, 6 runs (104 atoms): 2,603 to 2,677 s each on 4 vCPUs (AMD EPYC).", "r²SCAN relaxation of the glass in the DFT code, 6 runs (104 atoms): 153 to 1,244 s each on 16 vCPUs (AMD EPYC, Intel Xeon).", "levels of the glass in the DFT code, once with HSE06 and twice with dielectric-dependent PBE0, 6 runs (104 atoms): 295 to 1,127 s each on 16 vCPUs (AMD EPYC, Intel Xeon).", "melt and quench of the insulator on the channel with PET-MAD, 10 runs (287 atoms): 1,364 to 3,311 s each on 16 vCPUs (AMD EPYC).", "r²SCAN relaxation of the stack in the DFT code, 10 runs (377 atoms): 478 to 1,811 s each on 16 vCPUs (AMD EPYC, Intel Xeon)."]}